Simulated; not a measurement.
{"formula": "Hf2CrFe3", "space_group": "R-3m", "property": "altermagnetism and spin splitting", "method": {"name": "r²SCAN", "program": "dft", "known_error": "Its classing of a given order agreed with a second analysis for all 137 antiferromagnets in our tests, so it is as sure as the calculated order and structure."}, "notes": ["The values leave out spin–orbit coupling.", "The remaining notes are on the crystal's structure and ground state.", "r²SCAN puts the magnetic metals Cr, Fe and Co too low in energy beside many of their compounds, so one that has been made can seem unstable, most of all where that element is among its competing phases.", "r²SCAN can give a metal moments that are too large, or that the real one lacks, and can choose the wrong order."], "caution": "The crystal's structure or ground state is in some doubt; see the notes after the results.", "structure": {"cell": {"a": 4.975, "c": 12.175}, "sites": [["Hf", "6c", 0, 0, 0.3754], ["Cr", "3a", 0, 0, 0], ["Fe", "9d", 0.5, 0, 0.5]], "relaxed_in": "r²SCAN", "starting_structure": "a calculated one from the Alexandria database"}, "values": {"is_altermagnet": false, "largest_spin_moment_within_a_sphere_μB": 2.28}, "ground_state": {"method": "r²SCAN", "program": "dft", "energy_above_hull_meV_per_atom": 94, "magnetic_order": "antiferromagnetic"}, "notes_on_the_results": {"notes": ["In the calculated order, spins are opposed in half of the Cr–Fe pairs at 2.49 Å and in none of the Fe–Fe pairs at 2.49 Å. The real crystal's pattern can be another.", "It isn't an altermagnet, since a translation takes one spin's atoms to the other's, which makes the two spins' bands the same at every k-point. None of the orders that were searched is one.", "The remaining notes are on the crystal's structure and ground state.", "In its magnetic order, a distortion shifts atoms by up to 0.01 Å, which is averaged out in the structure that is given."]}}